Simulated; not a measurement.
{"material": "amorphous As₅₀Sb₁₂Sn₈Te₃₀", "nominal_atomic_percent": {"As": 50.0, "Sb": 12.0, "Sn": 8.0, "Te": 30.0}, "how_its_cells_were_made": "A learned potential (a NEP) cooled 6 melts of about 100 atoms (starting temperature 1200 K) at 0.7 K/ps, under 0.3 GPa, and another, PET-MAD, annealed them. VASP, in r²SCAN+rVV10 without spin, then relaxed each glass's atoms and volume at 0 K. The melts were cooled under a load, which was chosen to bring six trial glasses near their measured densities. So fast a quench leaves more disorder than a real glass has, and the composition may really crystallise or unmix.", "cells": 6, "density": {"method": "The volume that VASP's r²SCAN+rVV10 gave after the learned potential's quench.", "known_error": "It was about 4% under the measured density in 32 chalcogenide glasses and films.", "g_per_cm3": 5.55}, "thermal_conductivity": {"method": "Calculated by the harmonic theory of Allen and Feldman, in r²SCAN+rVV10 without spin, by our plane-wave PAW DFT code. That relaxed each cell's atoms again at its volume, to 0.003 eV/Å, and found its force constants by perturbation theory, at 300 eV and Γ. They were interpolated to 4×4×4 wavevectors. The long-ranged forces of the Born charges are left out in every cell, and the levels there are smeared by 0.05 eV. A mode's diffusivity sums its couplings to the others by the heat flux, and we gave that sum's delta function a Gaussian's standard deviation of 0.34 to 0.36 meV, which is four spacings of the lower half of the modes. The modes have Bose–Einstein statistics, and the structure is frozen at every temperature. Anharmonicity, the long free paths of sound waves, any electrons' heat and a film's interfaces are left out.", "known_error": "It usually reads low, and it failed its check on changes. For about 35 chalcogenide glasses and films at room temperature, it gave a median of about 0.75 of the measured value, and 0.6 to 1.15 for eight in ten. Most bulk selenides read about 0.7, as did Ge₂Sb₂Te₅, the best-measured film, while one laboratory's films and two Te-rich glasses mostly read high. It followed the changes among bulk Ge–Ga–Se glasses, but among like tellurides it did worse than assuming none. Other temperatures are unchecked, and many such glasses soften or crystallise below 600 K.", "numerical_tests": "In tests on about ten chalcogenide cells, another k-point moved the value at 300 K by up to 4%, and the recommended 500 eV by about 1% at most. Leaving out the Born charges' forces lowered it by 2 to 6%. VASP's force constants, with our own sum, gave 7% more in one cell. Twice the atoms moved GeSe₂'s by −1 ± 3%.", "cautions": ["Some of these results are doubtful; see the notes after them."], "at_300_k_w_per_m_k": 0.152, "its_standard_error_over_the_cells": 0.003, "by_cell_at_300_k_w_per_m_k": {"1": 0.155, "2": 0.141, "3": 0.165, "4": 0.149, "5": 0.151, "6": 0.154}, "thermal_diffusivity_at_300_k_mm2_per_s": 0.114, "by_temperature_w_per_m_k": {"100 K": 0.142, "150 K": 0.148, "200 K": 0.151, "250 K": 0.152, "300 K": 0.152, "400 K": 0.153, "500 K": 0.153, "600 K": 0.154}, "notes_on_the_results": {"cautions": ["In cell 3, some interpolated modes away from Γ are imaginary, and are left out.", "Cell 5: Its response to a field was very uneven, or off by over 10% by the program's estimate, so it was run again without the field."]}}, "minimum_thermal_conductivity": {"method": "Cahill and Pohl's formula, for comparison, with the speeds of sound from Voigt's averages of VASP's r²SCAN+rVV10 elastic constants. For those a learned potential proposed how the ions follow a strain.", "known_error": "It reads high. For about 35 chalcogenides, the value at 300 K was a median 1.3 times the measured one, and 1.1 to 2.1 for eight in ten. Such cells' Young's moduli average about 14% under the measured ones, so the speeds are probably a little low.", "longitudinal_and_transverse_speeds_km_per_s": [2.5, 1.36], "at_300_k_w_per_m_k": 0.3, "at_high_temperature_w_per_m_k": 0.3}, "thermodynamics": {"method": "Our harmonic sums over the same r²SCAN+rVV10 modes of our DFT code, at constant volume.", "known_error": "They weren't checked against measurements. They leave out anharmonicity, expansion, the glass transition and the configurational entropy.", "heat_capacity_j_per_g_k": {"100 K": 0.191, "150 K": 0.219, "200 K": 0.231, "250 K": 0.237, "300 K": 0.241, "400 K": 0.245, "500 K": 0.247, "600 K": 0.248}, "vibrational_entropy_at_300_k_j_per_k_and_mole_of_atoms": 44.6, "zero_point_energy_mev_per_atom": 22.2}, "vibrations": {"method": "Our sums over the same harmonic r²SCAN+rVV10 modes and Allen–Feldman diffusivities of our DFT code, with the cells pooled. A participation ratio is 1 where all atoms share a mode's energy equally.", "known_error": "They weren't checked against measurements. In four cells of various glasses, VASP's wavenumbers agreed within about 5 cm⁻¹ (root mean square). So small a cell describes the lowest band poorly, and overstates a localised mode's participation ratio.", "columns": ["per cent of the modes", "their mean diffusivity in mm²/s", "per cent of the conductivity at 300 K", "their mean participation ratio at Γ"], "by_wavenumber_per_cm": {"0 to 20": [2.4, 0.518, 11.5, 0.34], "20 to 40": [9.7, 0.305, 26.8, 0.45], "40 to 60": [13.3, 0.207, 24.9, 0.46], "60 to 80": [12.8, 0.149, 17.2, 0.43], "80 to 100": [9.8, 0.097, 8.5, 0.36], "100 to 120": [7.7, 0.056, 3.8, 0.27], "120 to 140": [6.7, 0.036, 2.1, 0.18], "140 to 160": [6.1, 0.028, 1.5, 0.14], "160 to 180": [5.5, 0.016, 0.7, 0.09], "180 to 200": [7.2, 0.018, 1.1, 0.12], "200 to 220": [7.9, 0.013, 0.9, 0.11], "220 to 240": [7.4, 0.01, 0.6, 0.1], "240 to 260": [3.4, 0.009, 0.3, 0.07], "260 to 280": [0.1, 0.0, 0.0, 0.03]}}, "run_times": ["r²SCAN+rVV10 relaxation, perturbation theory and Allen–Feldman sums in our DFT code, 6 runs (100 atoms): 900 to 1,024 s each on 16 vCPUs (AMD EPYC).", "r²SCAN+rVV10 relaxation, perturbation theory with a field and Allen–Feldman sums in our DFT code (100 atoms): 1,365 s on 16 vCPUs (AMD EPYC)."]}